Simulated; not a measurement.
{"formula": "CuAlBr4", "space_group": "P-42c", "property": "point defect", "of": {"defect": "interstitial Br"}, "method": {"name": "r²SCAN+rVV10 supercell at one k-point, searched from several starting structures in PBEsol, corrected for its size, and set against HSE06's band edges", "program": "VASP 6.6.1, with our DFT code for the band edges and the permittivity, our DFT code for the search for higher spins, and pydefect 0.10.1 for the correction", "known_error": "This sort of defect wasn't checked systematically, but donors' levels deeper than 0.1 eV were 0.4 eV from measured ones on average, and anion vacancies' 0.6 eV, and localised holes were up to 0.8 eV too deep; formation energies were 0.5 eV off for Schottky and Frenkel pairs, nearly all in halides, and a like calculation of neutral oxygen vacancies was 0.8 eV off."}, "notes": ["Charges from +1 to −1 were calculated, in a supercell of 48 atoms whose images lie 11.2 Å apart. There, at one mean-value k-point, away from Γ, VASP relaxed ten defect structures with PBEsol, and then, with r²SCAN+rVV10, the best at each charge that the defect held. A relaxation stops, often at its first step in the second functional, once it is predicted to gain under 4 meV more in the first or 8 meV in the second, and that gain is counted. One that runs out of steps may have up to 50 meV left. The size correction (after Kumagai and Oba) uses a static permittivity of 4.6 to 5.6 by axis.", "Only its likeliest places were calculated, so a lower one may have been missed. Only the nearest neighbours are listed, so longer bonds may be left out. HSE06 often makes so wide a gap too narrow, by a few tenths of an eV or, in the widest, by over 2 eV, so levels may lie further from one edge or both than is given, and one just inside the true gap may be missed. The edges' error also passes into the formation energies of charged states, and of those with a shallow or localised carrier.", "The remaining notes are on the crystal's structure and ground state.", "r²SCAN+rVV10 puts Cu's and Ag's filled d levels too high, so such a compound's gap is typically 1 to 2 eV too narrow, and can close."], "caution": "Some of these results are doubtful; see the notes after them.", "values": {"host_band_gap_eV": 3.99, "stable_charges": null, "transition_levels": [{"charges": "+1/0", "above_valence_band_eV": null, "below_conduction_band_eV": null}, {"charges": "0/-1", "above_valence_band_eV": 1.75, "below_conduction_band_eV": 2.23, "kind": "hole localised at the defect"}], "formation_energy_with_fermi_level_at_valence_band_top_eV": {"+1": null, "0": 1.81, "-1": 3.56}, "formation_energy_with_fermi_level_in_mid_gap_eV": 1.56, "growth_for_these_energies": {"chemical_potentials_from_elements_at_0_K_eV": {"Br": -0.79}, "in_equilibrium_with": ["elemental Cu", "solid AlBr₃ (structure by analogy)"]}, "unpaired_electrons": {"+1": null, "0": 1, "-1": 0}, "capture_of_a_carrier": {"charge_before": 0, "captures": "electron", "zero_phonon_line_eV": 2.23, "relaxation_energy_eV": 0.42, "mean_phonon_energy_meV": 25, "huang_rhys_factor": null, "classical_barrier_to_nonradiative_capture_eV": 1.97, "emission_peak_if_radiative_eV": 1.82, "emission_width_at_300_K_eV": 0.36}}, "structure": {"cell": {"a": 5.617, "c": 10.573}, "sites": [["Cu", "2e", 0, 0, 0], ["Al", "2b", 0.5, 0, 0.25], ["Br", "8n", 0.2479, 0.265, 0.6267]], "relaxed_in": "r²SCAN+rVV10", "starting_structure": "a measured one from the Crystallography Open Database"}, "ground_state": {"method": "r²SCAN+rVV10", "program": "our DFT code", "energy_above_hull_meV_per_atom": 0, "magnetic_order": "none"}, "notes_on_the_results": {"notes": ["Aligned by the mean electrostatic potential, HSE06's valence-band top lies 1.06 eV below r²SCAN+rVV10's, and its conduction-band bottom 0.22 eV above r²SCAN+rVV10's, whose gap is 2.70 eV with the supercell's settings. Unless it is said below, a deep level stays put while those edges move, so its depth changes by that edge's shift.", "The level (+1/0) isn't settled, since if the localised hole comes out too deep, it comes out too near the valence band. At the level (0/−1) the hole is localised on a single Cu (one with 4 Br neighbours). Its energy is taken from the orbital that it empties, in the distorted cell with that orbital filled, since r²SCAN would spread it out, and moves with the valence-band top from r²SCAN to HSE06.", "At a charge of −1, it has 1 Cu at 2.39 Å and 1 Al at 2.41 Å, and 2 Br atoms have moved 0.8 to 1.0 Å away from it. At a charge of +1, it has 1 Al at 2.35 Å, 1 Cu at 2.53 Å and 1 Br at 2.72 Å, and one Br atom has moved 1.0 Å away from it. At a charge of 0 the defect has the localised hole. 72% of its orbital is on one Cu, with 10% on one Br nearby. The Cu's 4 bonds to Br, of 2.39 to 2.54 Å, change by between −0.05 and +0.14 Å. The Cu moves 0.62 Å relative to those neighbours.", "By these energies the crystal can't form from Br₂ at 1000 K and 1 bar (−1.08 eV for Br), so the growth that needs the least of that gas is taken, whether or not it is the best. From its element at 0 K, whatever else that would form, it costs 0.79 eV less.", "Where a closed shell's last filled and first empty orbitals lay close in energy and were at least partly localised, our DFT code relaxed it in r²SCAN+rVV10 both without spin and as a triplet. For the charge of +1, where they lay 0.05 eV apart, the triplet puts a hole into the valence band, and so isn't counted as a state of the defect; its total energy is 0.08 eV lower than the closed shell's. With the true, wider gap the defect might hold such a triplet, so the spin at +1 is unsure in r²SCAN+rVV10. No state with opposed spins and no net moment was sought.", "At a charge of 0 the defect can capture an electron from the conduction-band bottom, which frees 2.23 eV. The atoms then move, by 11.1 amu^½ Å in mass-weighted distance, and give 0.42 eV to phonons, so the emission peaks at 1.82 eV. Of that relaxation, 0.11 eV is the correction for the cell's size, mostly for the ions' polarisation beyond it. The motion and its forces are only those within the cell. By the forces that set off that motion, the phonons' mean energy is 25 meV, and so the Huang–Rhys factor is 16. That makes the band 0.24 eV wide at half its height in the cold, and 0.36 eV at 300 K. The two states' parabolas cross 2.0 eV up, which is the classical barrier to capture without light. Any error in HSE06's gap passes into these energies. Stiff modes rule the phonons' mean energy, and far softer ones the atoms' motion, so that Huang–Rhys factor can't be trusted. In our tests in GaN, this method's emission peaks were 0.15 to 0.9 eV too low.", "This method gives each carrier all of its band edge's move from r²SCAN to HSE06, or none of it, though a carrier may really take a part. Carriers that several atoms near the defect share are given none, which may leave the calculated state too low at a charge of +1. So the energy at a charge of +1 turns on that, and isn't settled. That leaves the list of stable charges and the level (+1/0) unsettled.", "These numbers aren't settled, and are only for information. The charges that came out stable are +1, 0 and −1. With the Fermi level at the valence-band top, the formation energy came out at 1.64 eV at a charge of +1. Counted from the valence-band top, the runs put the level (+1/0) at 0.17 eV.", "With the Fermi level less than 0.43 eV below the conduction-band bottom its energy is below zero, so it would form until it had pushed the Fermi level back."]}, "run_times": {"this_property": ["Our DFT code, r²SCAN single point, 2 runs (12 atoms): 8 s (36 k-points) and 15 s (128 k-points) on 4 vCPUs (AMD EPYC).", "Our DFT code, r²SCAN single point with band energies, 3 runs (12 atoms): from 6 s (36 k-points, bands at 6 k-points) to 17 s (36 k-points, bands at 43 k-points) on 4 vCPUs (AMD EPYC), summing to 37 s.", "Our DFT code, HSE06 single point with band energies (12 atoms, 32 k-points, bands at 1 k-point): 52 s on 16 vCPUs (AMD EPYC).", "Our DFT code, r²SCAN DFPT Γ-point phonons, permittivity and Born charges with their ground state (12 atoms, 75 k-points, further k-points of its own for the field's response): 38 s on 16 vCPUs (AMD EPYC).", "pydefect, finite-size charge corrections, 16 runs: 1 to 3 s each on 4 vCPUs (AMD EPYC), summing to 32 s.", "Our DFT code, r²SCAN+rVV10 relaxation of a supercell's atoms, to compare its spins, 2 runs (49 atoms, 1 k-point): 2.3 min (3 steps) and 5.2 min (spin-polarised, 4 steps) on 4 vCPUs (Intel Xeon).", "Its runs, timed or not, include those on the perfect crystal, and any on an element, but not those behind its hull of competing phases."]}}